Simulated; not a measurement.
{"formula": "Ca2HfTiN4", "space_group": "P2/m", "property": "refractive index and optical absorption", "method": {"name": "r²SCAN by independent particles, moved to HSE06's gap, without excitons, local fields, phonons or spin–orbit coupling", "program": "dft", "known_error": "In our tests on 54 crystals with direct gaps over 1.2 eV, it missed the refractive index measured below the gap by 3% on average, while Abbe numbers were about a quarter too high, and absorption near the edge was often only half the measured."}, "notes": ["The onsets share the error of HSE06's gap. In our tests on 150 semiconductors to which it gave 1 to 4 eV, HSE06 missed the measured gap by 0.3 eV on average, and was up to about 1 eV too narrow in ionic ones."], "caution": "Some of these results are doubtful; see the notes after them.", "structure": {"cell": {"a": 5.544, "b": 3.209, "c": 5.821, "beta": 108.5}, "sites": [["Ca", "1a", 0, 0, 0], ["Ca", "1e", 0.5, 0.5, 0], ["Hf", "1f", 0, 0.5, 0.5], ["Ti", "1g", 0.5, 0, 0.5], ["N", "2m", 0.244, 0, 0.7109], ["N", "2n", 0.2705, 0.5, 0.2919]], "relaxed_in": "r²SCAN", "starting_structure": "a calculated one from the Alexandria database"}, "values": {"refractive_index_at_long_wavelengths": 2.96, "electronic_permittivity": 8.75, "refractive_index_at_589_nm": 3.79, "refractive_index_at_589_nm_by_polarisation": {"at 30° from c": 3.61, "along b": 3.86, "at 11° from a": 3.91}, "birefringence_at_long_wavelengths": 0.241, "birefringence_at_589_nm": 0.299, "abbe_number": null, "onset_of_direct_absorption_at_1_per_μm_eV": 1.89, "onset_above_band_gap_eV": 0.82, "onset_of_direct_absorption_at_10_per_μm_eV": 2.14, "direct_absorption_at_589_nm_per_μm": 8.4, "efficiency_of_an_ideal_solar_cell_0.5_μm_thick_by_direct_absorption_percent": 13.8}, "ground_state": {"method": "r²SCAN", "program": "dft", "energy_above_hull_meV_per_atom": 37, "magnetic_order": "none"}, "notes_on_the_results": {"notes": ["Every transition is moved up by 0.60 eV, which makes the least direct gap 1.07 eV, as in HSE06. That is also its band gap.", "The transition across r²SCAN's least direct gap, at Γ, is weak: its Kane energy 2|p|²/m is 0.02 eV, as a mean over polarisations. That is summed over the 2 transitions within about 0.03 eV of the lowest. The first transition at that point whose mean Kane energy is 1 eV or more lies 0.97 eV higher.", "Direct absorption that is under 1 per μm, but can still matter in a thick piece, begins at the least direct gap of 1.07 eV.", "Some polarisation reaches 1 per μm at 1.86 eV, and at 2.00 eV all of them do, a spread of 0.14 eV. The first polarisation lies at 45° from a and the last at 29° from c, 88° apart.", "Up to 8 eV, the mean ε₂, smoothed, has peaks of 9.4 at 3.3 eV and 7.8 at 6.0 eV.", "Light of 589 nm lies above the direct gap, so the index there is the real part of a complex one, which we haven't tested and which can change fast with the wavelength. The mean index rises by 0.0287 from 656 to 486 nm, for an Abbe number of 97.2, which doesn't count, since the crystal absorbs at or near those wavelengths.", "Sunlight (AM1.5G) offers 45.0 mA/cm² above the band gap of 1.07 eV, of which a film 500 nm thick on a mirror, with no reflection at its front, absorbs 19.8. With only the radiative loss of a perfect absorber with that gap, a film's efficiency would be 13.8%. That is as uncertain as the absorption near the edge.", "The shift exceeds the gap that it corrects, so the strength of the absorption near the edge is uncertain.", "The remaining notes are on the crystal's structure and ground state.", "In r²SCAN, a gap as narrow as this crystal's is often half the real one, or less."]}, "run_times": {"this_property": ["HSE06 single point with band energies (8 atoms, 150 k-points, bands at 2 k-points): 14 s on 16 vCPUs (AMD EPYC).", "r²SCAN single point with independent-particle optics, 2 runs (8 atoms, 336 k-points): 22 s (1 k-point for the optics, 30 empty bands) and 8.4 min (43 empty bands) on 4 vCPUs (AMD EPYC).", "Together these used 39 vCPU-minutes."]}}